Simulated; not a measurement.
{"formula": "YRh2B2C", "space_group": "I4/mmm", "property": "electric field gradients and quadrupole couplings", "method": {"name": "r²SCAN", "program": "dft", "known_error": "In our tests on 74 crystals, 83 quadrupole couplings of various elements lay typically 10% from the measured ones, and within 25% four times in five, though small ones can be far off."}, "notes": ["The gradients are for atoms at rest. Vzz is the tensor's principal value of largest size. A coupling is the size of eQVzz/h, for the isotope's tabulated quadrupole moment Q (Stone, IAEA, INDC(NDS)-0833, 2021)."], "caution": "Some of these results are doubtful; see the notes after them.", "values": {"sites": {"Y": {"Vzz_1e21_V_per_m2": -0.22, "asymmetry": 0.0}, "Rh": {"Vzz_1e21_V_per_m2": 12.5, "asymmetry": 0.0}, "B": {"Vzz_1e21_V_per_m2": -1.47, "asymmetry": 0.0, "Vzz_axis": "along c (towards a neighbouring C)", "isotope": "11B", "quadrupole_coupling_size_MHz": 1.44, "highest_NQR_line_MHz": 0.722}, "C": {"Vzz_1e21_V_per_m2": -2.78, "asymmetry": 0.0}}}, "structure": {"cell": {"a": 3.769, "c": 10.343}, "sites": [["Y", "2a", 0, 0, 0], ["Rh", "4d", 0, 0.5, 0.25], ["B", "4e", 0, 0, 0.3555], ["C", "2b", 0, 0, 0.5]], "relaxed_in": "r²SCAN", "starting_structure": "a calculated one from the Materials Project"}, "ground_state": {"method": "r²SCAN", "program": "dft", "energy_above_hull_meV_per_atom": 0, "magnetic_order": "none"}, "notes_on_the_results": {"notes": ["By Löwdin's projections, B's p orbital along the axis of Vzz holds 0.93 electrons, and the two across it 0.81 each on average. These counts move charge from anions to cations, so they compare only between sites with like neighbours, and to about 0.03 electron. So small an imbalance says little about the gradient.", "At Y, Rh and C, a coarser mesh of k-points may change the gradient by up to a quarter, or by 0.04 × 10²¹ V/m² where it is small."]}, "run_times": {"this_property": ["r²SCAN single point with electric field gradients (6 atoms, 6,561 k-points): 11 s on 16 vCPUs (AMD EPYC).", "r²SCAN single point with electric field gradients (6 atoms, 2,700 k-points): 9 s on 4 vCPUs (Intel Xeon).", "r²SCAN single point (6 atoms, 1,200 k-points): 7 s on 4 vCPUs (AMD EPYC).", "Together these used 4.0 vCPU-minutes."]}}